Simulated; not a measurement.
{"formula": "Ni3O2(BO3)", "space_group": "P2/m", "property": "plasma frequency and Fermi velocity", "method": {"name": "r²SCAN+U (U = 2.4 eV on Ni)", "program": "The DFT code and BoltzTraP2 26.3.1", "known_error": "In our tests on 28 metals, its plasma frequencies missed the measured ones by 13% in the median and were mostly too high, most of all in the magnets Fe and FeSn, at 1.7 and 2.6 times the measured."}, "notes": ["BoltzTraP2 interpolated the bands from 2527 irreducible k-points. The sums over the Fermi surface are at 300 K, without spin–orbit coupling. The plasma frequency is Drude's, unscreened. All electrons are taken to have one mean free path λ, which isn't calculated. Correlations that make electrons heavier are left out.", "These figures depend on the U, and this method can leave a real Mott insulator metallic.", "These are the figures of the magnetic order that is given, and can change much with that order.", "The remaining notes are on the crystal's structure and ground state.", "r²SCAN+U can choose the wrong magnetic order, or give one to a crystal that really has none."], "caution": "Some of these results are doubtful; see the notes after them.", "values": {"plasma_frequency_eV": 1.38, "rms_fermi_velocity_1e5_m_per_s": 1.52, "resistivity_times_mean_free_path_1e-16_ohm_m2": 46.9, "lowest_plasma_frequency_eV": 1.04, "highest_plasma_frequency_eV": 1.56, "resistivity_times_mean_free_path_along_best_axis_1e-16_ohm_m2": 38.5, "resistivity_times_mean_free_path_along_worst_axis_1e-16_ohm_m2": 61.8, "spin_polarisation_of_current_percent": 100}, "structure": {"cell": {"a": 5.309, "b": 2.953, "c": 10.512, "beta": 95.16}, "sites": [["Ni", "1a", 0, 0, 0], ["Ni", "1c", 0, 0, 0.5], ["Ni", "1d", 0.5, 0, 0], ["Ni", "1h", 0.5, 0.5, 0.5], ["Ni", "2n", 0.2099, 0.5, 0.7766], ["B", "2m", 0.2962, 0, 0.2623], ["O", "2m", 0.0596, 0, 0.1973], ["O", "2m", 0.3154, 0, 0.3936], ["O", "2m", 0.4881, 0, 0.801], ["O", "2n", 0.1766, 0.5, 0.5881], ["O", "2n", 0.2448, 0.5, 0.97]], "relaxed_in": "r²SCAN+U (U = 2.4 eV on Ni)", "starting_structure": "a guess, made by putting other elements into another crystal's structure, and relaxing or resizing it with learned potentials"}, "ground_state": {"method": "r²SCAN+U", "program": "dft", "energy_above_hull_meV_per_atom": 0, "magnetic_order": "ferromagnetic", "kind_of_order_is_decided_in_this_method": false}, "notes_on_the_results": {"notes": ["The plasma frequency is 1.56 eV along b, 1.48 at 15° from a and 1.04 at 15° from the normal to the ab plane, with a root mean square of 1.38.", "The resistivity times λ is 38.5 × 10⁻¹⁶ Ω m² at 28° from [10−1], 46.0 along b and 61.8 at 8° from [101], with a harmonic mean of 46.9.", "The mean plasma frequency is 1.38 eV for the majority spin and 0.00 eV for the minority spin, which add in squares. In these sums the two spins have 0.28 and 0.00 states per eV and atom. With one relaxation time, the current's spin polarisation is 100%, in favour of the majority spin.", "In this method it has few carriers, whose number rests on a slight overlap of the bands, so these figures are only rough.", "The remaining notes are on the crystal's structure and ground state.", "The magnetic order is undecided, since the lowest states are too close to rank with confidence.", "The crystal comes out as a metal with its U, which suits insulators: a U favours moments, and an order of charges or orbitals that would open a gap can be missed."]}, "run_times": {"this_property": ["r²SCAN+U single point with band energies, 14 runs (18 atoms, 560 k-points, spin-polarised): from 38 s (bands at 421 k-points) to 70 s (bands at 320 k-points) on 16 vCPUs, summing to 12 min.", "BoltzTraP2, band interpolation and Boltzmann transport, 4 runs (18 atoms, 6 bands): from 3 s (132 irreducible k-points) to 22 s (2,527 irreducible k-points) on 4 vCPUs (AMD EPYC), summing to 32 s.", "Together these used 3.3 vCPU-hours."]}}